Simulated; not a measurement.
{"formula": "Pd3BiSe", "space_group": "Imma", "property": "plasma frequency and Fermi velocity", "method": {"name": "r²SCAN", "program": "The DFT code and BoltzTraP2 26.3.1", "known_error": "In our tests on 28 metals, its plasma frequencies missed the measured ones by 13% in the median and were mostly too high, most of all in the magnets Fe and FeSn, at 1.7 and 2.6 times the measured."}, "notes": ["BoltzTraP2 interpolated the bands from 1245 irreducible k-points. The sums over the Fermi surface are at 300 K, without spin–orbit coupling. The plasma frequency is Drude's, unscreened. All electrons are taken to have one mean free path λ, which isn't calculated. Correlations that make electrons heavier are left out."], "values": {"plasma_frequency_eV": 4.15, "rms_fermi_velocity_1e5_m_per_s": 5.05, "resistivity_times_mean_free_path_1e-16_ohm_m2": 15.6, "lowest_plasma_frequency_eV": 3.55, "highest_plasma_frequency_eV": 4.72, "resistivity_times_mean_free_path_along_best_axis_1e-16_ohm_m2": 13.1, "resistivity_times_mean_free_path_along_worst_axis_1e-16_ohm_m2": 19.6}, "structure": {"cell": {"a": 5.918, "b": 8.333, "c": 7.948}, "sites": [["Pd", "4e", 0, 0.25, 0.2063], ["Pd", "8g", 0.25, 0.5365, 0.25], ["Bi", "4e", 0, 0.25, 0.5513], ["Se", "4a", 0, 0, 0]], "relaxed_in": "r²SCAN", "starting_structure": "a calculated one from the Alexandria database"}, "ground_state": {"method": "r²SCAN", "program": "dft", "energy_above_hull_meV_per_atom": 106, "magnetic_order": "none"}, "notes_on_the_results": {"notes": ["The plasma frequency is 4.72 eV along c, 4.09 along b and 3.55 along a, with a root mean square of 4.15. On their own k-mesh, these sums have 0.51 states per eV and atom at the Fermi level.", "The resistivity times λ is 13.1 × 10⁻¹⁶ Ω m² along c, 15.5 along b and 19.6 along a, with a harmonic mean of 15.6."]}, "run_times": {"this_property": ["r²SCAN single point with band energies, 8 runs (10 atoms, 256 k-points): from 5 s (bands at 71 k-points) to 57 s (bands at 195 k-points) on 16 vCPUs, summing to 3.4 min.", "BoltzTraP2, band interpolation and Boltzmann transport, 4 runs (10 atoms, 5 bands): from 6 s (450 irreducible k-points) to 18 s (1,245 irreducible k-points) on 4 vCPUs (Intel Xeon), summing to 39 s.", "Together these used 57 vCPU-minutes."]}}